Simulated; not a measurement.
{"step": "N2H4* → 2 NH2*", "covered_by": "(Cp)*, 3 in the cell, or 1.9 a nm²", "abbreviations": {"Cp": "cyclopentadienyl, C5H5"}, "face": "Rh(111)", "about": "Part of a network of reactions for the thermal atomic layer deposition of Rh on itself. The slab was cut from the crystal at rev-vdW-DF2's lattice (a = 3.811 Å), and is 6.6 Å thick, with its lowest 50% of atoms held. In rev-vdW-DF2's tests of this slab with Cl, CO and an adatom, a finer k-mesh than the energies' moved an energy of adsorption by up to 0.01 eV (0.6%), a wider cell (where the site was the same) by 0.04 eV (2.1%), and more held layers by 0.06 eV (3.0%), where the percentages are of those energies' mean size. The clean slab has no moment in rev-vdW-DF2, but r²SCAN+rVV10 has a magnetic state that is 3 meV an atom lower, which isn't used.", "method": "Plane-wave PAW DFT in our DFT code. rev-vdW-DF2 made the structures and vibrations, from starts that learned potentials proposed, and r²SCAN+rVV10, optB88-vdW and RPBE are single points on those structures. optB88-vdW is close kin to rev-vdW-DF2, so their agreement shows little. RPBE has no dispersion, so it binds large fragments too weakly, to the slab and to each other. A star marks what is adsorbed. Energies are electronic, with no zero-point energy unless they say so. PET-MAD ran with D3 dispersion. The slab is Rh100, with its lowest 50 atoms held, in a cell of 1.57 nm² by 22.5 Å, with a dipole correction. Its k-mesh is 2×2 shifted for structures and 3×3 for energies, which are extrapolated from a Gaussian smearing of 0.2 eV. Each energy had a search for lower electronic states. rev-vdW-DF2's also tested for a magnet, and the other methods have spin only where it found one. In a bond or a structure the slab's atoms are marked (s) and the layer's (l), and z is from the slab's highest atom under the layer alone. Atoms count as bonded within 1.22 times the sum of their covalent radii plus 0.1 Å, and hollows of different stacking aren't told apart. Wavenumbers are with the slab held still, so by the reduced mass the stretch of a bond to one of its atoms is too low, by up to about half where that atom is much the lighter. The layer is held still too, so the stretch of a heavy atom's bond to one of its light atoms can be several times too low. The layer's copies are spectators, and whatever the equation names is added to them. Every structure has that same count, which stay whole on the slab but are arranged anew, and its energy is taken against the layer alone, as its own search arranged it, which needn't be the lowest way. What is added can squeeze the spectators into the rest of a small cell, which can cost more than on a wide face at this coverage. Only a metal atom that is added, bare or in a complex, may bond to spectators, and not if one of its ligands is their like. Any other bond to one counts as another species, and so as another step. Whether such a layer would form, or last at a process's temperature, isn't tested here. Each reactant and product is at its lowest found, in a cell of its own with the whole layer.", "the_layer_alone_in_rev-vdW-DF2": {"copies_by_their_bonds": {"C to 1 Rh (×5)": 3}}, "search": "The learned potential PET-MAD began 18 scans and 40 guesses with the bonds half made, tried tops in 64 further arrangements of the spectators, and refined the lowest. DFT tried 3 of its lowest paths, and a lower one may exist. Moves between sites, of the spectators too, are taken to be faster than the step.", "known_errors": ["Against 15 barriers of small molecules on Ru, Rh, Ir and NiAl, derived from measurements (three are those of functionals that match molecular beams, one of them RPBE), the mean absolute error was 0.41 eV (46% of the mean size) in rev-vdW-DF2, 0.50 (55%) in r²SCAN+rVV10, 0.35 (39%) in optB88-vdW and 0.16 (18%) in RPBE. On average rev-vdW-DF2 put the 7 from the gas 0.56 eV (77%) too low, the 5 splittings on the surface 0.29 eV (31%) too low and the 3 recombinations 0.28 eV (22%) too high. In rev-vdW-DF2, 29 differences between them of over 0.2 eV (0.87 on average) were 58% off, and 86% had the right sign. So rev-vdW-DF2 missed our pass mark (0.2 eV and 25%, with differences under 50% off and 85% right in sign). RPBE met it. Trends between faces are barely tested. No measured case had a halogen, a precursor or a large ligand, or was on Mo or a silicide.", "That check is of clean faces. Among spectators only two values were checked, water's binding among O on Ru and CO's barrier to burning among O on Rh (with 0.44 of a layer, against the measured 0.5), and the mean absolute error was 0.18 eV (20% of the mean size) in rev-vdW-DF2, 0.33 (37%) in r²SCAN+rVV10, 0.18 (21%) in optB88-vdW and 0.27 (30%) in RPBE. These are too few for a pass.", "A lower arrangement may exist. A fragment that is no step's reactant has seldom had such a start.", "Of 161 random states and tops on covered faces, a search twice as long from another seed found one lower by over 0.1 eV for 29 (18%), by 1.12 eV at most, and only a higher one for 25. It found one for 1 of the 2 that had none.", "In 14 random cases with no spin in the narrower cells, VASP's r²SCAN+rVV10 gave the saddles' heights over their two ends within 0.008 eV of this program's on average (1.0% of their mean size), and 0.04 eV at worst."], "outcome": "The top is a saddle that was converged on DFT's forces, with a negative curvature along its mode. DFT relaxations from its two sides gave the structures before and after it. Those could stop at 0.05 eV/Å, so either may be a shelf and no true minimum.", "top_above_the_reactants_eV": {"covered": {"rev-vdW-DF2": 0.41, "r²SCAN+rVV10": 0.48, "optB88-vdW": 0.4, "RPBE": 0.63, "range": "0.23 eV, 48% of their mean size (0.08 eV without RPBE)"}, "clean": {"rev-vdW-DF2": 0.39, "r²SCAN+rVV10": 0.49, "optB88-vdW": 0.33, "RPBE": 0.33}}, "top_above_the_free_molecule_eV": {"covered": {"rev-vdW-DF2": -0.8, "r²SCAN+rVV10": -0.88, "optB88-vdW": -0.83, "RPBE": 0.24, "range": "1.12 eV, 163% of their mean size (0.08 eV without RPBE)", "signs": "differ, but only by RPBE's"}, "clean": {"rev-vdW-DF2": -1.17, "r²SCAN+rVV10": -1.28, "optB88-vdW": -1.19, "RPBE": -0.27}}, "top_above_the_products_eV": {"covered": {"rev-vdW-DF2": 1.73, "r²SCAN+rVV10": 1.97, "optB88-vdW": 1.71, "RPBE": 1.72, "range": "0.26 eV, 15% of their mean size (0.26 eV without RPBE)"}, "clean": {"rev-vdW-DF2": 1.69, "r²SCAN+rVV10": 1.92, "optB88-vdW": 1.66, "RPBE": 1.59}}, "reaction_energy_eV": {"covered": {"rev-vdW-DF2": -1.32, "r²SCAN+rVV10": -1.49, "optB88-vdW": -1.31, "RPBE": -1.09, "range": "0.40 eV, 31% of their mean size (0.18 eV without RPBE)", "signs": "agree"}, "clean": {"rev-vdW-DF2": -1.3, "r²SCAN+rVV10": -1.44, "optB88-vdW": -1.33, "RPBE": -1.26}}, "rise_of_the_top_from_the_clean_face_eV": {"rev-vdW-DF2": 0.38, "r²SCAN+rVV10": 0.39, "optB88-vdW": 0.36, "RPBE": 0.51, "range": "0.15 eV, 37% of their mean size (0.03 eV without RPBE)", "signs": "agree"}, "rates": {"about": "By transition-state theory, at kT/h over the highest in free energy of the top and the two sides, with no tunnelling, diffusion or count of equivalent paths. Where two fragments meet, a constant is per site, and is to be multiplied by both coverages. The adsorbate's atoms vibrate harmonically on a rigid slab, with imaginary modes and those under 50 cm⁻¹ raised to that, which understates the entropy of what is loosely bound. They leave out the layer's own vibrations and the entropy of its arrangements.", "°C": [200, 300, 400], "forward": {"rev-vdW-DF2_zero_point_change_to_the_top_eV": -0.11, "rev-vdW-DF2_prefactor_over_the_top_at_300_°C_per_s": "1.0e+12", "log10_rate_constant_per_s": {"rev-vdW-DF2": [8.7, 9.4, 9.8], "r²SCAN+rVV10": [8.0, 8.8, 9.3], "optB88-vdW": [8.8, 9.4, 9.8], "RPBE": [6.4, 7.4, 8.2], "range": [2.4, 2.0, 1.6], "range_without_RPBE": [0.8, 0.6, 0.5]}}, "backward": {"rev-vdW-DF2_zero_point_change_to_the_top_eV": -0.02, "rev-vdW-DF2_prefactor_over_the_top_at_300_°C_per_s": "1.3e+13", "log10_rate_constant_per_s": {"rev-vdW-DF2": [-5.1, -1.9, 0.3], "r²SCAN+rVV10": [-7.7, -4.0, -1.5], "optB88-vdW": [-5.0, -1.8, 0.5], "RPBE": [-5.0, -1.8, 0.4], "range": [2.7, 2.2, 2.0], "range_without_RPBE": [2.7, 2.2, 2.0]}}, "from_the_gas": {"about": "Of an ideal gas that is trapped at every collision, and then either leaves or takes this step, on 15 sites a nm². It assumes a free way to where the path begins, which may be a ready hole in the layer, so the real chance may be orders of magnitude lower.", "collisions_per_site_and_s_at_10_Pa": [14000.0, 13000.0, 12000.0], "log10_chance_per_collision_if_the_way_in_is_free": {"rev-vdW-DF2": [0.0, 0.0, 0.0], "r²SCAN+rVV10": [0.0, 0.0, 0.0], "optB88-vdW": [0.0, 0.0, 0.0], "RPBE": [-6.4, -5.9, -5.5], "range": [6.4, 5.9, 5.5], "range_without_RPBE": [0.0, 0.0, 0.0]}}}, "in_rev-vdW-DF2": {"apart": {"N2H4*": "N to 1 Rh", "NH2*": "N to 2 Rh"}, "along_the_path": {"before": {"eV_against_the_top_on_the_structures_mesh": -0.32, "parting_N1–N4_Å": 1.48, "bonded": "N to 1 Rh (×2)"}, "top": {"eV_against_the_top_on_the_structures_mesh": 0.0, "parting_N1–N4_Å": 1.95, "bonded": "N to 1 Rh (×2)"}, "after": {"eV_against_the_top_on_the_structures_mesh": -1.07, "parting_N1–N4_Å": 3.87, "bonded": "N to 1 Rh; N to 2 Rh"}}, "at_the_top": {"bonds_to_the_slab_Å": {"N1–Rh(s)": [1.99], "N4–Rh(s)": [1.98]}, "own_bonds_Å": {"N1–H2": 1.03, "N1–H3": 1.03, "N4–H5": 1.03, "N4–H6": 1.03}, "bader_charge_e": -0.1, "bader_charges_e": {"N1": -0.77, "H2": 0.35, "H3": 0.36, "N4": -0.77, "H5": 0.36, "H6": 0.36}, "work_function_eV": {"the_layer_alone": 4.02, "with_it": 3.56}, "wavenumbers_cm-1": "280i 117 131 227 439 461 535 579 752 764 791 825 1410 1430 3291 3296 3418 3420", "to_the_nearest_spectators_Å": ["H2–H(l) 2.25", "H3–H(l) 3.47", "H2–H(l) 3.53"], "structure_Å": "N1 0.00 0.00 1.92; H2 -0.66 -0.56 2.47; H3 0.83 0.24 2.48; N4 -0.96 1.70 1.89; H5 -1.81 1.49 2.44; H6 -0.33 2.32 2.40; Rh(s) 0.19 -0.36 -0.03; Rh(s) -1.15 1.94 -0.07; H(l) 0.11 -2.68 2.36; H(l) 4.28 0.59 2.42; H(l) -2.73 -3.42 2.45"}}, "notes": ["Some of the clean face's values are from a cell of another width."], "doubts": ["The barrier to getting through the layer from the gas has no estimate here, and may be what limits this step."], "run_times": ["a search for a fragment's layers with the learned potential PET-MAD (160 atoms): 1,438 s on 16 vCPUs (AMD EPYC).", "anneals by molecular dynamics, and relaxations with a learned potential, and not DFT (130 atoms): 100 s on one shared H100.", "relaxations with a learned potential, and not DFT (130 atoms): 1 s on one shared H100.", "rev-vdW-DF2 relaxation of a slab in our DFT code, 4 runs (130 atoms): 118 to 147 s each on 16 vCPUs (AMD EPYC).", "rev-vdW-DF2 single point on a slab in our DFT code, with a search for lower electronic states, 4 runs (130 to 136 atoms): 82 to 1,199 s each on 16 vCPUs (AMD EPYC, Intel Xeon).", "a search for a fragment's poses with the learned potential PET-MAD (106 atoms): 312 s on 16 vCPUs (AMD EPYC).", "a search for a step's saddles with the learned potential PET-MAD, 2 runs (106 to 136 atoms): 2,682 to 3,359 s each on 16 vCPUs (Intel Xeon).", "a search for a fragment's poses among spectators with the learned potential PET-MAD (136 atoms): 561 s on 16 vCPUs (Intel Xeon).", "rev-vdW-DF2 search for a saddle and its ends in our DFT code, with the learned potential PET-MAD choosing the steps (136 atoms): 1,801 s on 16 vCPUs (Intel Xeon).", "r²SCAN+rVV10 single point on a slab in our DFT code, with a search for lower electronic states, 2 runs (130 to 136 atoms): 442 to 475 s each on 16 vCPUs (AMD EPYC, Intel Xeon).", "optB88-vdW single point on a slab in our DFT code, with a search for lower electronic states, 2 runs (130 to 136 atoms): 140 to 233 s each on 16 vCPUs (AMD EPYC, Intel Xeon).", "RPBE single point on a slab in our DFT code, with a search for lower electronic states, 2 runs (130 to 136 atoms): 81 to 123 s each on 16 vCPUs (AMD EPYC).", "rev-vdW-DF2 force constants of an adsorbate by finite differences in our DFT code (136 atoms): 1,440 s on 16 vCPUs (AMD EPYC)."]}